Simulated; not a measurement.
{"formula": "FeNiRhCu", "space_group": "F-43m", "property": "optical response and colour of a metal", "method": {"name": "r²SCAN", "program": "dft", "known_error": "In our tests on 21 metals, its reflectance near 633 nm missed the measured one by 4 percentage points in the median, but by 19 to 28 in copper, TiN and AuAl₂, and in an earlier test by 38 in VN."}, "notes": ["The spectrum is that of independent particles, without local fields or spin–orbit coupling. The free electrons' damping isn't calculated, but taken as 0.1 eV. The transitions between bands are smeared by 0.1 eV, and their lifetimes, which would smooth peaks and dips, are left out.", "A reflectance is a flat surface's at normal incidence, and the colour is that of its mirror reflection in daylight. They and ε are means over polarisations. The film is free-standing and has that mean ε, and the sunlight is AM1.5G. The sphere is far smaller than the wavelength, and a value for a range is a mean over photon energy. The dip is the lowest clear local minimum from 390 to 750 nm, and its place is only rough.", "r²SCAN puts the filled d bands of Cu too high, so any transitions from them begin too low, in a true metal by some tenths of an eV. These are the figures of the magnetic order that is given, and can change much with that order. The plasma energy and colour can be far off if the moments are false.", "The lowest plasmon is taken as the first energy at which ε₁ rises through zero with an ε₂ under 2, or under 5 if that zero is sharp.", "The remaining notes are on the crystal's structure and ground state.", "r²SCAN puts the magnetic metals Cr, Fe and Co too low in energy beside many of their compounds, so one that has been made can seem unstable, most of all where that element is among its competing phases.", "r²SCAN can give a metal moments that are too large, or that the real one lacks, and can choose the wrong order."], "values": {"unscreened_plasma_energy_of_free_electrons_eV": 4.73, "lowest_plasmon_eV": null, "interband_onset_eV": null, "reflectance_percent": {"450 nm": 63, "550 nm": 71, "633 nm": 64, "650 nm": 63}, "permittivity_at_633_nm": {"ε1": -0.44, "ε2": 38}, "dip_in_reflectance": {"wavelength_nm": 740, "reflectance_percent": 59}, "interband_ε2": {"0.5 eV": 23, "0.75 eV": 42, "1 eV": 48, "1.25 eV": 42, "1.5 eV": 36, "2 eV": 38, "3 eV": 14, "5 eV": 5.6}, "plasmonic_quality_−ε1/ε2_at_633_nm": 0.01, "colour_CIELAB": {"L*": 86, "a*": -5, "b*": 5, "C*": 7}, "sunlight_absorbed_by_an_opaque_piece_percent": 36, "daylight_through_a_10_nm_film_percent": 12, "absorption_of_a_small_sphere_in_water_um2_per_um3": {"400 to 700 nm": 11, "700 to 1350 nm": 3.5}, "mean_interband_ε2_from_800_to_2500_nm": 40}, "structure": {"cell": {"a": 5.791}, "sites": [["Fe", "4a", 0, 0, 0], ["Ni", "4c", 0.25, 0.25, 0.25], ["Rh", "4d", 0.75, 0.75, 0.75], ["Cu", "4b", 0.5, 0.5, 0.5]], "relaxed_in": "r²SCAN", "starting_structure": "a calculated one from the Alexandria database"}, "ground_state": {"method": "r²SCAN", "program": "dft", "energy_above_hull_meV_per_atom": 61, "magnetic_order": "ferromagnetic"}, "notes_on_the_results": {"notes": ["The mean ε₁ first rises through zero at 0.61 eV, but with an ε₂ of 40 that is too damped to count as a plasmon. The mean ε has no plasmon up to 24 eV.", "Up to 8 eV, the mean ε₂ of the transitions between bands has local peaks of 52 at 1.1 eV and 38 at 2.0 eV. It is already over 1 at 0.3 eV, the lowest energy that is looked at, so no onset is given.", "The absorption of a small sphere of it in water has no strong, clear peak between 0.5 and 5 eV, but rises to 94 μm² per μm³ by 5 eV. The sphere's plasmon needs ε₁ near −3.5 and a small ε₂."]}, "run_times": {"this_property": ["r²SCAN single point with independent-particle optics (4 atoms, 16×16×16 k-mesh, 70 bands, k·p interpolation between the k-points, spin-polarised): 1.7 min on 4 vCPUs (AMD EPYC)."]}}